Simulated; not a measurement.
{"formula": "PtSb2", "space_group": "Pa-3", "property": "sound speeds, the Debye temperature, and rough estimates of the thermal conductivity", "method": {"name": "Christoffel's equation for sound, starting from the crystal as relaxed in BLYP", "program": "dft", "run_in": "BLYP", "by_quantity": ["Debye temperature, longitudinal speed of sound, transverse speed of sound: BLYP, from the elastic constants"], "in_general": "The elastic constants, from strained cells in the ground state's own method, give the speeds and the Debye temperature. Cahill's model gives the conductivity of a glass, and Slack's formula a rough one for the crystal, with no scattering calculated and the anharmonicity guessed from Poisson's ratio. In our test on 51 measured crystals, with r²SCAN's elastic constants, Slack's was typically off by a factor of 2.6, either way. The ground state's own program gives the stresses. Our own scripts fit the elastic constants to them, and apply the published formulas."}, "values": {"longitudinal_sound_speed_of_a_polycrystal_in_km/s": 3.83, "shear_sound_speed_of_a_polycrystal_in_km/s": 2.17, "Debye_mean_of_the_sound_speeds_in_km/s": 2.39, "highest_sound_speed_in_any_direction_in_km/s": 4.18, "lowest_sound_speed_in_any_direction_in_km/s": 1.92, "acoustic_impedance_of_a_polycrystal_in_MRayl": 37.0, "Debye_temperature_from_the_elastic_constants_in_K": 243, "least_lattice_thermal_conductivity_at_300_K_by_Cahill's_model_in_W/(m_K)": 0.51, "lattice_thermal_conductivity_at_300_K_by_Slack's_formula_in_W/(m_K)": null}, "structure": {"cell": {"a": 6.708}, "sites": [["Pt", "4a", 0, 0, 0], ["Sb", "8c", 0.3758, 0.3758, 0.3758]], "relaxed_in": "BLYP", "starting_structure": "a measured one from the Crystallography Open Database"}, "notes_on_the_results": {"notes": ["Sound, from the elastic constants by the DFT code's BLYP: in a polycrystal 3.83 km/s lengthwise and 2.17 in shear, from a bulk modulus of 81.1 GPa, a shear modulus of 45.4 GPa and a density of 9.65 g/cm³. Its acoustic impedance is 37.0 MRayl.", "The three waves' speeds in km/s are 4.18, 1.92 and 1.92 along a. Over all directions they range from 1.92 to 4.18.", "Debye temperature: 243 K, from a mean speed of 2.39 km/s, which is over the single crystal's directions and weights the slowest waves most.", "Cahill's model gives 0.51 W/(m K) at 300 K for the conductivity that its lattice would have as a glass, which is roughly the least that it could have.", "In BLYP it is a metal, whose electrons carry and scatter heat, so Slack's estimate is left out."]}, "run_times": {"this_calculation": ["BLYP relaxation in a fixed cell for the elastic constants, 2 runs (12 atoms, 10×10×10 k-mesh, 5 steps): 3.8 to 5.9 min each on 16 vCPUs (Intel Xeon)."]}}